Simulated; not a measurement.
{"formula": "Fe2Ni9Al", "space_group": "P4/mmm", "property": "optical response and colour of a metal", "method": {"name": "r²SCAN", "program": "dft", "known_error": "In our tests on 21 metals, its reflectance near 633 nm missed the measured one by 4 percentage points in the median, but by 19 to 28 in copper, TiN and AuAl₂, and in an earlier test by 38 in VN."}, "notes": ["The spectrum is that of independent particles, without local fields or spin–orbit coupling. The free electrons' damping isn't calculated, but taken as 0.1 eV. The transitions between bands are smeared by 0.1 eV, and their lifetimes, which would smooth peaks and dips, are left out.", "A reflectance is a flat surface's at normal incidence, and the colour is that of its mirror reflection in daylight. They and ε are means over polarisations. The film is free-standing and has that mean ε, and the sunlight is AM1.5G. The sphere is far smaller than the wavelength, and a value for a range is a mean over photon energy.", "These are the figures of the magnetic order that is given, and can change much with that order. The plasma energy and colour can be far off if the moments are false.", "The lowest plasmon is taken as the first energy at which ε₁ rises through zero with an ε₂ under 2, or under 5 if that zero is sharp. The strongest peak of energy loss can lie far higher. Over 8 eV ε₁ often grazes zero, so the plasmon can be many eV wide, and another zero could have counted. Its energy hasn't been tested against measurement.", "The remaining notes are on the crystal's structure and ground state.", "r²SCAN can give a metal moments that are too large, or that the real one lacks, and can choose the wrong order."], "values": {"unscreened_plasma_energy_of_free_electrons_eV": 4.95, "least_unscreened_plasma_energy_over_polarisations_eV": 4.6, "polarisation_of_plasmon_and_onset": "across c", "lowest_plasmon_eV": 11.94, "interband_onset_eV": null, "reflectance_percent": {"450 nm": 64, "550 nm": 69, "633 nm": 70, "650 nm": 69}, "permittivity_at_633_nm": {"ε1": -14, "ε2": 33}, "interband_ε2": {"0.5 eV": 91, "0.75 eV": 51, "1 eV": 35, "1.25 eV": 40, "1.5 eV": 39, "2 eV": 31, "3 eV": 14, "5 eV": 5.4}, "plasmonic_quality_−ε1/ε2_at_633_nm": 0.42, "colour_CIELAB": {"L*": 86, "a*": -1, "b*": 4, "C*": 4}, "sunlight_absorbed_by_an_opaque_piece_percent": 32, "daylight_through_a_10_nm_film_percent": 16, "width_of_hyperbolic_range_eV": 0.0, "absorption_of_a_small_sphere_in_water_um2_per_um3": {"400 to 700 nm": 12, "700 to 1350 nm": 3.5}, "mean_interband_ε2_from_800_to_2500_nm": 47}, "structure": {"cell": {"a": 3.52, "c": 10.552}, "sites": [["Fe", "2g", 0, 0, 0.3332], ["Ni", "1c", 0.5, 0.5, 0], ["Ni", "2e", 0, 0.5, 0.5], ["Ni", "2h", 0.5, 0.5, 0.3341], ["Ni", "4i", 0, 0.5, 0.1693], ["Al", "1a", 0, 0, 0]], "relaxed_in": "r²SCAN", "starting_structure": "a calculated one from the Alexandria database"}, "ground_state": {"method": "r²SCAN", "program": "dft", "energy_above_hull_meV_per_atom": 0, "magnetic_order": "ferromagnetic"}, "notes_on_the_results": {"notes": ["The free electrons' plasma energy is 4.95 eV (5.1 across c and 4.6 along c). The plasmon is given for light polarised across c, where the crystal conducts best. That polarisation's ε₁ first rises through zero at 1.11 eV, but with an ε₂ of 38 that is too damped to count as a plasmon. The lowest zero that is sharp, or has little loss, is the plasmon at 11.94 eV.", "Up to 8 eV, the mean ε₂ of the transitions between bands has a local peak of 6.6 at 6.4 eV. For light polarised across c, the ε₂ of the transitions between bands is already over 1 at 0.3 eV, the lowest energy that is looked at, so no onset is given. A clear window, in which it stays under 1 just above the plasmon, is looked for only where the plasmon lies under 5 eV.", "The absorption of a small sphere of it in water has no strong, clear peak between 0.5 and 5 eV, but rises to 88 μm² per μm³ by 5 eV. The sphere's plasmon needs ε₁ near −3.5 and a small ε₂.", "From 1.32 eV to 1.61 eV, ε₁ is negative for one polarisation and positive for another, and that is the widest of several such stretches. But to count as hyperbolic it has to be larger in size than ε₂ in both, and no such range is 0.05 eV wide. Within that stretch it comes nearest at 1.40 eV, where ε is −2.3 + 39i across c and 1.6 + 37i along c."]}, "run_times": {"this_property": ["r²SCAN single point with independent-particle optics (12 atoms, 726 k-points, 363-point k-mesh for the optics, 206 bands, k·p interpolation between the k-points, spin-polarised): 1.7 min on 16 vCPUs (AMD EPYC)."]}}